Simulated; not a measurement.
{"formula": "Ta4BAs", "space_group": "P4/mcc", "property": "optical response and colour of a metal", "method": {"name": "r²SCAN", "program": "dft", "known_error": "In our tests on 21 metals, its reflectance near 633 nm missed the measured one by 4 percentage points in the median, but by 19 to 28 in copper, TiN and AuAl₂, and in an earlier test by 38 in VN."}, "notes": ["The spectrum is that of independent particles, without local fields or spin–orbit coupling. The free electrons' damping isn't calculated, but taken as 0.1 eV. The transitions between bands are smeared by 0.1 eV, and their lifetimes, which would smooth peaks and dips, are left out.", "A reflectance is a flat surface's at normal incidence, and the colour is that of its mirror reflection in daylight. They and ε are means over polarisations. The film is free-standing and has that mean ε, and the sunlight is AM1.5G. The sphere is far smaller than the wavelength, and a value for a range is a mean over photon energy.", "The lowest plasmon is taken as the first energy at which ε₁ rises through zero with an ε₂ under 2, or under 5 if that zero is sharp. The strongest peak of energy loss can lie far higher. Over 8 eV ε₁ often grazes zero, so the plasmon can be many eV wide, and another zero could have counted. Its energy hasn't been tested against measurement."], "structure": {"cell": {"a": 5.931, "c": 5.157}, "sites": [["Ta", "8m", 0.1458, 0.3157, 0], ["B", "2a", 0, 0, 0.25], ["As", "2c", 0.5, 0.5, 0.25]], "relaxed_in": "r²SCAN", "starting_structure": "a calculated one from the Alexandria database"}, "values": {"unscreened_plasma_energy_of_free_electrons_eV": 3.71, "least_unscreened_plasma_energy_over_polarisations_eV": 3.44, "polarisation_of_plasmon_and_onset": "along c", "lowest_plasmon_eV": 21.99, "interband_onset_eV": null, "reflectance_percent": {"450 nm": 52, "550 nm": 54, "633 nm": 55, "650 nm": 55}, "permittivity_at_633_nm": {"ε1": 3.6, "ε2": 25}, "interband_ε2": {"0.5 eV": 75, "0.75 eV": 54, "1 eV": 44, "1.25 eV": 32, "1.5 eV": 29, "2 eV": 24, "3 eV": 17, "5 eV": 13}, "colour_CIELAB": {"L*": 79, "a*": 0, "b*": 3, "C*": 3}, "sunlight_absorbed_by_an_opaque_piece_percent": 42, "daylight_through_a_10_nm_film_percent": 19, "width_of_hyperbolic_range_eV": 0.0, "absorption_of_a_small_sphere_in_water_um2_per_um3": {"400 to 700 nm": 12, "700 to 1350 nm": 4.4}, "mean_interband_ε2_from_800_to_2500_nm": 44}, "ground_state": {"method": "r²SCAN", "program": "dft", "energy_above_hull_meV_per_atom": 105, "magnetic_order": "none"}, "notes_on_the_results": {"notes": ["The free electrons' plasma energy is 3.71 eV (3.4 across c and 4.2 along c). The plasmon is given for light polarised along c, where the crystal conducts best. That polarisation's ε₁ first rises through zero at 1.04 eV, but with an ε₂ of 35 that is too damped to count as a plasmon. The lowest zero that is sharp, or has little loss, is the plasmon at 21.99 eV.", "For light polarised along c, the ε₂ of the transitions between bands is already over 1 at 0.3 eV, the lowest energy that is looked at, so no onset is given. A clear window, in which it stays under 1 just above the plasmon, is looked for only where the plasmon lies under 5 eV.", "At 633 nm, depending on the polarisation, it reflects 56% across c and 53% along c, a contrast of 3 points.", "The absorption of a small sphere of it in water has no strong, clear peak between 0.5 and 5 eV, but rises to 39 μm² per μm³ by 5 eV. The sphere's plasmon needs ε₁ near −3.5 and a small ε₂.", "From 4.46 eV to 5.39 eV, ε₁ is negative for one polarisation and positive for another, and that is the widest of several such stretches. But to count as hyperbolic it has to be larger in size than ε₂ in both, and no such range is 0.05 eV wide. Within that stretch it comes nearest at 4.94 eV, where ε is 0.82 + 12i across c and −0.95 + 14i along c."]}, "run_times": {"this_property": ["r²SCAN single point with independent-particle optics (12 atoms, 320 k-points, 80-point k-mesh for the optics, 167 bands, k·p interpolation between the k-points): 2.6 min on 4 vCPUs (Intel Xeon)."]}}